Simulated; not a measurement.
{"formula": "KBH4", "space_group": "P4_2/nmc", "property": "surface energy and band edges", "of": {"face": "(1 0 0)", "termination": "H, with KBH2 at 1.00 Å beneath it as cut"}, "method": {"name": "r²SCAN on a slab, with HSE06 for the band edges that are marked so", "program": "dft", "known_error": "In our tests on ten faces, ionisation energies were on average 0.4 eV off in HSE06 and 0.8 in r²SCAN, and up to 1.1 and 1.7 too low (MgO), and seven faces' affinities 0.3 and 0.4 eV off on average, and up to 0.9 and 1.2; the surface energy is untested."}, "notes": ["The band edges are the crystal's own, and leave out the face's states in the gap.", "The cut breaks 26.1 K–H (2.79 Å) bonds per nm², for the two new faces together.", "The slab is bare and stoichiometric. A learned potential (PET-OMat) chose its cut and starting positions, from which r²SCAN relaxed it, with its middle held. A reconstruction may have been missed.", "The remaining notes are on the crystal's structure and ground state.", "The gap in r²SCAN is typically 20 to 30% too narrow, by our tests."], "caution": "Some of these results are doubtful; see the notes after them.", "values": {"surface_energy_J_per_m2": 0.25, "ionisation_energy_eV": 7.14, "electron_affinity_eV": 0.59, "ionisation_energy_hse06_eV": 7.72, "electron_affinity_hse06_eV": 0.32, "filled_surface_states_above_valence_top_eV": 0.38, "tensile_surface_stress_averaged_over_directions_N_per_m": 0.1, "outer_atoms_move_out_from_slab_middle_A": {"H": -0.07}}, "structure": {"origin_choice": 2, "cell": {"a": 4.676, "c": 6.555}, "sites": [["K", "2a", 0.75, 0.25, 0.75], ["B", "2b", 0.75, 0.25, 0.25], ["H", "8g", 0.25, 0.5362, 0.6423]], "relaxed_in": "r²SCAN", "starting_structure": "a measured one, of the deuterated compound, from the Crystallography Open Database", "slab": {"atoms": 60, "thickness_A": 23.4, "surface_cell": {"a": 4.68, "b": 6.56, "gamma": 90.0}}}, "ground_state": {"method": "r²SCAN", "program": "dft", "energy_above_hull_meV_per_atom": 0, "magnetic_order": "none"}, "notes_on_the_results": {"notes": ["The gap is wider than any in our tests, so the band edges may be off by more than in those."]}, "run_times": {"this_property": ["The learned potential PET-OMat, first guess at the structure, which DFT may not use (12 atoms): 13 s on 4 vCPUs (AMD EPYC).", "The learned potential PET-OMat, screening and relaxations of candidate slabs, 3 runs (at most 128 atoms): from 39 s (1 face) to 6.8 min (12 faces) on 16 vCPUs (AMD EPYC), summing to 8.5 min.", "r²SCAN relaxation in a fixed cell, 6 runs (cell with vacuum): from 8 s (24 atoms, 16 k-points, 3 steps) to 15 s (60 atoms, 12 k-points, 3 steps) on 16 vCPUs (AMD EPYC), summing to 64 s.", "r²SCAN single point, 4 runs (cell with vacuum): from 6 s (36 atoms, 20 k-points) to 18 s (72 atoms, 16 k-points) on 16 vCPUs (AMD EPYC), summing to 47 s.", "r²SCAN single point, 8 runs: from 5 s (12 atoms, 128 k-points) to 17 s (48 atoms, 4 k-points, cell with vacuum) on 4 vCPUs (AMD EPYC), summing to 79 s.", "r²SCAN single point with band energies, 3 runs (cell with vacuum): from 12 s (36 atoms, 25 k-points, bands at 28 k-points) to 29 s (72 atoms, 16 k-points, bands at 16 k-points) on 16 vCPUs (AMD EPYC), summing to 66 s.", "r²SCAN single point with band energies, 2 runs (12 atoms, bands at 1 k-point): 5 s (32 k-points) and 5 s (64 k-points) on 4 vCPUs (AMD EPYC).", "HSE06 single point with band energies (12 atoms, 32 k-points, bands at 2 k-points): 9 s on 16 vCPUs (AMD EPYC).", "HSE06 single point, 3 runs (cell with vacuum): from 8 s (24 atoms, 9 k-points) to 21 s (48 atoms, 4 k-points) on 16 vCPUs (AMD EPYC), summing to 42 s.", "Together these used 3.4 vCPU-hours.", "These runs were for 3 cuts of its faces together."]}}